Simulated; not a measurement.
{"formula": "Mg8PdZn3", "space_group": "P2", "property": "orbital make-up of the electronic states", "method": {"name": "r²SCAN, with Löwdin's projections of the states", "program": "our DFT code", "known_error": "In our tests on 61 crystals, our DFT code and VASP agreed within 0.05 eV on a centre and 1 point on a share nine times in ten, but another choice of orbitals often changes a share by 10 to 60% of itself, and typically moves a centre by 0.1 eV, or by 0.3 for an early metal's d and 0.7 for a metal's p."}, "notes": ["Our DFT code projects the states on free atoms' orbitals, made orthogonal by Löwdin's method, and our own script averages over energy, so counts and shares are approximate.", "A shell's centre is the mean energy of the middle 80% of its filled states, over all its element's atoms, and its marks are the means around their 10% and 90% points. Its count includes its share of the bonds, so a formally empty shell has one too.", "In our tests against measurement (in arXiv:1505.05245 and arXiv:2007.11150), r²SCAN put the d states of Zn and Cd 1.6 to 3.2 eV too high.", "Energies are from the Fermi level, and states are counted down to −12 eV, or −17 for Zn 3d. A shell may have gaps between its marks, so its centre is a mean and needn't be a level. Weight in a distant band can pull a mark far out, and the centre too.", "Densities of states are of both spins, and are converged to about 5%, except beside narrow peaks and in dips. Those at the Fermi level are averaged over about 0.1 eV, so beside a steep edge they take in its tail."], "caution": "Some of these results are doubtful; see the notes after them.", "structure": {"cell": {"a": 5.356, "b": 27.717, "c": 5.361, "beta": 119.97}, "sites": [["Mg", "1a", 0, 0, 0], ["Mg", "1a", 0, 0.1103, 0], ["Mg", "1a", 0, 0.4985, 0], ["Mg", "1a", 0, 0.6094, 0], ["Mg", "1b", 0, 0.333, 0.5], ["Mg", "1b", 0, 0.4447, 0.5], ["Mg", "1b", 0, 0.8311, 0.5], ["Mg", "1b", 0, 0.9424, 0.5], ["Mg", "1c", 0.5, 0.1676, 0], ["Mg", "1c", 0.5, 0.2789, 0], ["Mg", "1c", 0.5, 0.6659, 0], ["Mg", "1c", 0.5, 0.7768, 0], ["Mg", "2e", 0.1597, 0.722, 0.326], ["Mg", "2e", 0.1606, 0.2239, 0.3261], ["Mg", "2e", 0.3267, 0.3886, 0.1537], ["Mg", "2e", 0.327, 0.8864, 0.1611], ["Mg", "2e", 0.3329, 0.0551, 0.6675], ["Mg", "2e", 0.3341, 0.5533, 0.6743], ["Pd", "1a", 0, 0.3063, 0], ["Pd", "1a", 0, 0.8044, 0], ["Pd", "1c", 0.5, 0.4706, 0], ["Zn", "1b", 0, 0.1396, 0.5], ["Zn", "1b", 0, 0.6376, 0.5], ["Zn", "1c", 0.5, 0.9706, 0], ["Zn", "1d", 0.5, 0.1397, 0.5], ["Zn", "1d", 0.5, 0.3067, 0.5], ["Zn", "1d", 0.5, 0.4707, 0.5], ["Zn", "1d", 0.5, 0.6377, 0.5], ["Zn", "1d", 0.5, 0.804, 0.5], ["Zn", "1d", 0.5, 0.9705, 0.5]], "relaxed_in": "r²SCAN", "starting_structure": "a guess, made by putting other elements into another crystal's structure, and relaxing or resizing it with learned potentials"}, "values": {"filled_shells": {"Pd 4d": {"electrons_per_atom": 9.7, "centre_eV": -3.59, "lower_mark_eV": -4.3, "upper_mark_eV": -2.7}, "Zn 3d": {"electrons_per_atom": 10.0, "centre_eV": -7.76, "lower_mark_eV": -8.0, "upper_mark_eV": -7.6}}, "states_at_the_fermi_level_per_eV_per_atom": 0.34, "mean_states_per_eV_per_atom_in_ranges_from_the_fermi_level": {"−1.5 to 0 eV": 0.33, "−0.3 to 0 eV": 0.32, "0 to 0.3 eV": 0.37, "0 to 1.5 eV": 0.34}, "shares_at_the_fermi_level_percent": {"Pd 4d": 3, "the rest": 97}, "states_at_the_fermi_level_per_eV_per_atom_of_its_element": {"Pd 4d": 0.12, "Zn 3d": 0.006}}, "ground_state": {"method": "r²SCAN", "program": "our DFT code", "energy_above_hull_meV_per_atom": 0, "magnetic_order": "none"}, "notes_on_the_results": {"notes": ["Within 1.5 eV of the Fermi level the density of states, per eV and atom and averaged over about 0.1 eV, is highest (0.38) at +0.20 eV. Within 1.5 eV of the Fermi level it is lowest (0.29) at +1.25 eV.", "The rest of the states lies in shells that aren't named, such as most elements' outer s, or in no orbital, as between the atoms. At the Fermi level it is so large that the named shells are a poor description. Most metals' empty p shells aren't projected on, so their neighbours' counts and shares take in part of that weight."]}, "run_times": {"this_property": ["Our DFT code, r²SCAN single point with density of states (36 atoms, 192 k-points, 588-point k-mesh for the density of states): 24 min on 16 vCPUs (Intel Xeon)."]}}